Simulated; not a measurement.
{"reaction": "Mo(C2H4)(CO)5 → Mo(CO)5 + C2H4", "what": "Loss of C2H4 from pentacarbonyl(ethylene)molybdenum as a neutral molecule, in the gas", "ligands": {"C2H4": "ethylene", "CO": "carbonyl"}, "about": "Each species is calculated as one uncharged molecule in vacuum, in its lowest form found, whatever its form in a real solid, liquid or vapour. Molecules are chosen to fill series, and some have never been made.", "series": ["Loss of C2H4 from M(C2H4)(CO)5 as a neutral molecule, in the gas", "Loss of L from Mo(CO)5L as a neutral molecule, in the gas"], "method": {"program": "The DFT code, in Gaussian basis sets, with all electrons and scalar relativity (X2C).", "structures": "Shapes, conformers and spins were searched with the learned potential OrbMol-v2. The lowest few of each spin were then relaxed in PBE0-D3(BJ), which also gave the harmonic vibrations. That used x2c-TZVPPall on C and H, and the energies' basis on other atoms.", "energies": "Single points on those structures, each with a search for lower electronic states, in x2c-TZVPPall (quadruple zeta from K on) with added diffuse functions, and with no counterpoise correction. Open shells are unrestricted, and so is a singlet where that lowers it. Each species has the spin that is lowest in ωB97M-V, which is the main method. ωB97M(2) is a double hybrid. Its second-order term can fail badly for a partly filled d shell, above all in the first row.", "CCSD(T)": "On restricted Hartree–Fock orbitals, in x2c-TZVPPall, plus MP2's change on going to x2c-QZVPPall with added diffuse functions. Hf to Hg instead have cc-pwCVTZ-PP and cc-pwCVQZ-PP, with core potentials. The valence is correlated, with any shells just under it, and the rest is frozen. It isn't extrapolated to a complete basis.", "thermal_terms": "An ideal gas at 1 bar, of rigid rotors with PBE0-D3(BJ)'s unscaled harmonic vibrations. The entropy of modes under about 100 cm⁻¹ is damped by Grimme's formula. Only one conformer counts, so entropies and free energies of floppy molecules are rough. All the methods share these terms, and the spin–orbit shift.", "charges_and_bond_orders": "Intrinsic charges and spin populations come from the DFT code's own form of intrinsic atomic orbitals, and bond orders are Wiberg–Mayer indices in similar orbitals.", "spin_orbit_coupling": "Its shift is that of self-consistent two-component PBE0, in a triple-zeta basis with spin–orbit core potentials on heavy atoms. A light degenerate radical has its first-order lowering instead, and a free F, Cl or Br atom has its hydride's shift plus that lowering (an atom's from the DFT code's built-in PBE atom)."}, "check_against_measurements": "On 25 measured binding enthalpies of neutral ligands (mostly CO on transition metals, and amines and ethers on group 13), ωB97M-V is off by a mean of 13 kJ/mol (12%), and misses the marks that were set beforehand. Its changes between like molecules are 52% off, and 23 of the 27 clear ones have the right sign. The other methods' mean errors are PBE0-D3(BJ) 14% (a miss), r²SCAN-D4 17% (a miss), ωB97M(2) 27% (a miss), CCSD(T) 9.9% on 18. CCSD(T)'s leaves out 2 cases with a free Cu atom or opposed spins, withheld by a rule made after this check showed that such values can be far off.", "check_of_the_search": "Of 139 random reactions that were searched again, with 2.5 times the effort and other random starts, 0 of 263 species and 2 of 32 saddles came out over 4 kJ/mol lower. The largest fall in a barrier was 41 kJ/mol (13%). The reaction enthalpies moved by a mean of 0.1 kJ/mol (0.04%). That leaves out 1 whose repeat hadn't ended.", "products_less_reactants": {"enthalpy_at_298_K_kJ_per_mol": {"ωB97M-V": 118.2, "PBE0-D3(BJ)": 118.0, "r²SCAN-D4": 117.5, "ωB97M(2)": 128.7, "CCSD(T)": 122.3}, "agreement": "The 5 values agree on its sign. They span 11 kJ/mol, or 9% of ωB97M-V's.", "its_parts_kJ_per_mol": {"ωB97M-V electronic energy": 125.0, "spin–orbit shift": -0.1, "PBE0-D3(BJ) zero-point energy": -8.6, "heating to 298 K": 2.0}, "PBE0-D3(BJ)_entropy_at_298_K_J_per_mol_K": 157, "ωB97M-V_Gibbs_energy_at_1_bar_kJ_per_mol": {"298 K": 71, "500 K": 39, "700 K": 7}, "D3(BJ)_dispersion's_part_of_PBE0's_value_kJ_per_mol": 14.7}, "the_broken_bond_in_PBE0-D3(BJ)": {"ligand": "C2H4", "binds": "by 2 of its 2 possible donor atoms", "distances_Å": {"Mo–C": [2.424, 2.424]}, "sum_of_those_bonds'_orders": 0.59, "ligand's_intrinsic_charge_e": -0.03, "ligand's_Bader_charge_e": -0.07, "electronic_energy_to_part_the_unrelaxed_fragments_kJ_per_mol": 152, "their_relaxation_afterwards_kJ_per_mol": {"the rest": -6, "the ligand": -21}}, "ceilings_on_the_rate": {"method": "A rough ceiling, as no path was searched: the equilibrium constant, times the rate at which the two products would rejoin if every collision of hard spheres 5 Å across did so, and at most kT/h. A barrier to rejoining, a change of spin or the need to line up makes the real rate lower, perhaps by powers of ten. It's the forward rate alone, in the high-pressure limit, so a small molecule at a reactor's pressure can be far slower, and a surface far faster. The rates aren't checked against measurements, and an error of 10 kJ/mol changes one 8-fold at 300 °C. The methods share their entropies, whose error can be tenfold too, and isn't in the spread.", "200 °C": {"log10_of_the_rate_per_s": {"ωB97M-V": 5.1, "PBE0-D3(BJ)": 5.2, "r²SCAN-D4": 5.2, "ωB97M(2)": 4.0, "CCSD(T)": 4.7}, "spread_across_methods_in_powers_of_ten": 1.2, "in_ωB97M-V": {"set_by": "the products' parting", "ΔH_kJ_per_mol": 116, "log10_of_the_prefactor_of_exp(−ΔH/RT)_per_s": 18.0}}, "300 °C": {"log10_of_the_rate_per_s": {"ωB97M-V": 7.4, "PBE0-D3(BJ)": 7.4, "r²SCAN-D4": 7.4, "ωB97M(2)": 6.4, "CCSD(T)": 7.0}, "spread_across_methods_in_powers_of_ten": 1.0, "in_ωB97M-V": {"set_by": "the products' parting", "ΔH_kJ_per_mol": 115, "log10_of_the_prefactor_of_exp(−ΔH/RT)_per_s": 17.8}}, "400 °C": {"log10_of_the_rate_per_s": {"ωB97M-V": 8.9, "PBE0-D3(BJ)": 9.0, "r²SCAN-D4": 9.0, "ωB97M(2)": 8.1, "CCSD(T)": 8.6}, "spread_across_methods_in_powers_of_ten": 0.9, "in_ωB97M-V": {"set_by": "the products' parting", "ΔH_kJ_per_mol": 113, "log10_of_the_prefactor_of_exp(−ΔH/RT)_per_s": 17.7}}}, "species": [{"species": "Mo(C2H4)(CO)5", "name": "pentacarbonyl(ethylene)molybdenum", "formula": "C7H4MoO5", "spin": "singlet", "spins_tried": ["singlet", "triplet", "quintet"], "starts_relaxed": {"by the learned potential": 38, "by DFT, until clearly higher": 5}, "in_PBE0-D3(BJ)": {"bonds_to_the_centre": [{"ligand": "C2H4", "count": 1, "binds": "by 2 of its 2 possible donor atoms", "distances_Å": {"Mo–C": [2.424, 2.424]}, "sum_of_those_bonds'_orders": 0.59, "ligand's_intrinsic_charge_e": -0.03}, {"ligand": "CO", "count": 4, "distances_Å": {"Mo–C": 2.044}, "bond_order": 0.79, "relaxed_force_constant_N_per_m": 214, "ligand's_intrinsic_charge_e": -0.04}, {"ligand": "CO", "count": 1, "distances_Å": {"Mo–C": 1.994}, "bond_order": 0.98, "relaxed_force_constant_N_per_m": 254, "ligand's_intrinsic_charge_e": -0.04}], "angles_degrees": {"C–Mo–C": [87, 90, 91, 174, 179], "C–Mo–C2H4": [90, 93, 180]}, "centre's_charge_e": {"intrinsic": 0.28, "Bader": 1.3}, "dipole_moment_D": 2.74, "highest_filled_level_eV": -6.65, "orbital_gap_eV": 5.07, "zero_point_energy_kJ_per_mol": 251.8, "entropy_at_298_K_J_per_mol_K": 503, "strongest_harmonic_infrared_bands_[cm⁻¹,km/mol]": [[389, 97], [636, 163], [2070, 3107], [2081, 2002], [2185, 176]], "atoms_Å": "Mo 0.000 0.000 0.000; C -2.013 -1.348 -0.085; C -1.193 -1.813 -1.081; H -2.825 -0.669 -0.312; H -2.075 -1.865 0.864; H -1.346 -1.507 -2.108; H -0.596 -2.703 -0.933; C 1.299 -0.619 -1.452; O 2.042 -0.941 -2.251; C 1.372 1.359 0.499; O 2.155 2.139 0.784; C -1.145 0.772 1.506; O -1.759 1.224 2.351; C 0.820 -1.336 1.308; O 1.289 -2.069 2.044; C -0.842 1.317 -1.313; O -1.300 2.065 -2.040"}}, {"species": "Mo(CO)5", "name": "pentacarbonylmolybdenum", "formula": "C5MoO5", "spin": "singlet", "spins_tried": ["singlet", "triplet", "quintet"], "starts_relaxed": {"by the learned potential": 42, "by DFT, until clearly higher": 4}, "in_PBE0-D3(BJ)": {"bonds_to_the_centre": [{"ligand": "CO", "count": 4, "distances_Å": {"Mo–C": 2.046}, "bond_order": 0.82, "relaxed_force_constant_N_per_m": 198, "ligand's_intrinsic_charge_e": -0.05}, {"ligand": "CO", "count": 1, "distances_Å": {"Mo–C": 1.924}, "bond_order": 1.24, "relaxed_force_constant_N_per_m": 331, "ligand's_intrinsic_charge_e": -0.04}], "angles_degrees": {"C–Mo–C": [88, 90, 177]}, "centre's_charge_e": {"intrinsic": 0.24, "Bader": 1.26}, "dipole_moment_D": 2.69, "highest_filled_level_eV": -7.0, "orbital_gap_eV": 3.77, "zero_point_energy_kJ_per_mol": 109.0, "entropy_at_298_K_J_per_mol_K": 441, "strongest_harmonic_infrared_bands_[cm⁻¹,km/mol]": [[390, 134], [609, 67], [637, 66], [2043, 948], [2081, 4539]], "atoms_Å": "Mo 0.000 0.000 0.000; C 1.717 0.763 -0.808; O 2.634 1.202 -1.319; C -0.893 0.400 -1.657; O -1.426 0.639 -2.645; C -1.771 -0.740 0.709; O -2.786 -1.134 1.038; C -0.516 1.865 0.662; O -0.837 2.914 0.965; C 0.463 -1.842 -0.761; O 0.684 -2.846 -1.246"}}, {"species": "C2H4", "name": "ethylene", "formula": "C2H4", "smiles": "C=C", "spin": "singlet"}], "run_times": ["search over shapes, conformers and spins, with the learned potential OrbMol-v2, 3 runs (6 to 17 atoms): 14 to 174 s each on 4 vCPUs (AMD EPYC, Intel Xeon).", "PBE0-D3(BJ) relaxations and vibrations, in the DFT code, 2 runs (11 to 17 atoms): 749 to 1,450 s each on 8 vCPUs (AMD EPYC).", "single points in four functionals, with PBE0's charges and bond orders, in the DFT code, 2 runs (11 to 17 atoms): 157 to 172 s each on 8 vCPUs (AMD EPYC).", "PBE0-D3(BJ) relaxations and vibrations, in the DFT code (6 atoms): 10 s on 4 vCPUs (AMD EPYC).", "single points in four functionals, with PBE0's charges and bond orders, in the DFT code (6 atoms): 17 s on 4 vCPUs (AMD EPYC).", "PBE0 single points without and with spin–orbit coupling, in the DFT code (17 atoms): 14 s on 8 vCPUs (AMD EPYC).", "CCSD(T) in a triple-zeta basis, and MP2 in a quadruple-zeta one, in the DFT code (17 atoms): 25 s on one H200.", "PBE0 single points without and with spin–orbit coupling, in the DFT code, 2 runs (6 to 11 atoms): 3 to 14 s each on 4 vCPUs (AMD EPYC).", "CCSD(T) in a triple-zeta basis, and MP2 in a quadruple-zeta one, in the DFT code (11 atoms): 331 s on 16 vCPUs (AMD EPYC).", "CCSD(T) in a triple-zeta basis, and MP2 in a quadruple-zeta one, in the DFT code (6 atoms): 5 s on 4 vCPUs (AMD EPYC).", "PBE0-D3(BJ) single points of the two unrelaxed fragments, in the DFT code (11 atoms): 10 s on 8 vCPUs (AMD EPYC)."]}